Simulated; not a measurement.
{"formula": "Zr2SnC", "space_group": "P6_3/mmc", "property": "relaxed structure and ground state", "method": {"name": "optB88-vdW", "program": "VASP 6.6.1", "in_general": "The crystal is relaxed with density functional theory in VASP, a plane-wave PAW code, using optB88-vdW, a nonlocal van der Waals functional, with spin. DFT starts from a learned potential's guess (PET-MAD or PET-OMat) where that lies near the starting structure, and from the starting structure too where the guess goes far. A few collinear magnetic orders are tried wherever a moment survives, and the relaxation keeps the starting symmetry unless such an order lowers it. All this is at 0 K, for perfectly ordered crystals, without zero-point energy, spin–orbit coupling or a Hubbard U. VASP gives the energies, forces and stresses, and our own optimiser moves the atoms and the cell, with the stress corrected for the finite cutoff."}, "values": {"volume_Å3_per_atom": 18.12, "density_g_per_cm3": 7.17, "formation_energy_eV_per_atom": -0.849, "band_gap_eV": 0.0, "magnetic_order": "none"}, "structure": {"cell": {"a": 3.385, "c": 14.61}, "sites": [["Zr", "4f", "1/3", "2/3", 0.5853], ["Sn", "2c", "1/3", "2/3", 0.25], ["C", "2a", 0, 0, 0]], "relaxed_in": "optB88-vdW", "starting_structure": "a calculated one from the Materials Project", "before_relaxation": {"space_group": "P6_3/mmc", "cell": {"a": 3.377, "c": 14.655}, "sites": [["Zr", "4f", "1/3", "2/3", 0.5849], ["Sn", "2c", "1/3", "2/3", 0.25], ["C", "2a", 0, 0, 0]]}}, "notes_on_the_results": {"notes": ["Relaxed Zr₂SnC: space group P6_3/mmc, 8 atoms in the primitive cell, 18.12 Å³ per atom, 7.17 g/cm³", "Neighbours: Zr has 3 C at 2.32 Å, 3 Sn at 3.10 Å and 9 Zr (3 at 3.17 and 6 at 3.39 Å). Sn has 6 Zr at 3.10 Å and 6 Sn at 3.39 Å [anticuboctahedron]. C has 6 Zr at 2.32 Å [CZr₆ octahedron, angles 86 to 94°].", "Formation energy: −0.849 eV per atom, from hcp Zr (space group P6_3/mmc), grey Sn (space group Fd-3m) and graphite (space group P6_3/mmc).", "Magnetism: no moments. No lower state came from starting with parallel spins.", "Band gap (optB88-vdW): none, so it is a metal. The density of states at the Fermi level, averaged over about 0.1 eV, is 0.42 per eV per atom."]}, "run_times": {"this_calculation": ["VASP, optB88-vdW single point, 4 runs (8 atoms): from 30 s (300 k-points, light settings) to 83 s (432 k-points) on 16 vCPUs (AMD EPYC), summing to 3.8 min.", "The learned potential PET-OMat, finite-difference Hessian to precondition DFT's relaxation, 2 runs (8 atoms): 6 to 11 s each on 4 vCPUs (AMD EPYC).", "VASP, optB88-vdW relaxation, 2 runs (8 atoms, 4 steps): 3.1 min (162 k-points) and 3.5 min (432 k-points) on 16 vCPUs.", "VASP, optB88-vdW single point with band energies (8 atoms, 432 k-points, bands at 96 k-points): 2.5 min on 16 vCPUs (Intel Xeon).", "Together these used 3.4 vCPU-hours."]}}